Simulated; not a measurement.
{"formula": "Ta3Si2", "space_group": "P4/mbm", "property": "surface energy and work function", "of": {"face": "(1 0 0)", "terminations": ["Ta, with Si at 0.85 Å beneath it as cut", "Si, with Ta at 0.29 Å beneath it as cut"]}, "method": {"name": "r²SCAN on a slab", "program": "dft", "known_error": "In our r²SCAN tests, work functions were 0.2 eV too low on average and up to 0.7 (37 faces of 16 crystals), and five elements' mean surface energies within 21% of measurement; compounds' are untested."}, "notes": ["The surface stress is rough: in our test on one face of a metal, it went from 0.8 to 1.9 N/m with the mesh and the thickness.", "The cut breaks 29.9 Ta–Ta (3.03 to 3.50 Å), 25.7 Ta–Si (2.63 to 2.67 Å) and 4.3 Si–Si (2.42 Å) bonds per nm², for the two new faces together.", "The slab's two sides differ, so its energy and stress are their means, and any pair of numbers is in the order of the terminations.", "The slab is bare and stoichiometric. A learned potential (PET-OMat) chose its cut and starting positions, from which r²SCAN relaxed it, with its middle held. A reconstruction may have been missed, and no other thickness was tried.", "The values leave out spin–orbit coupling."], "structure": {"cell": {"a": 6.68, "c": 3.5}, "sites": [["Ta", "2a", 0, 0, 0], ["Ta", "4h", 0.1707, 0.6707, 0.5], ["Si", "4g", 0.372, 0.872, 0]], "relaxed_in": "r²SCAN", "starting_structure": "a calculated one from the Open Quantum Materials Database", "slab": {"atoms": 20, "thickness_A": 13.4, "surface_cell": {"a": 3.5, "b": 6.68, "gamma": 90.0}}}, "values": {"mean_surface_energy_J_per_m2": 2.53, "work_function_eV": [3.52, 4.35], "mean_tensile_surface_stress_averaged_over_directions_N_per_m": 2.9, "outer_atoms_move_out_from_slab_middle_A": [{"Ta": -0.18}, {"Si": 0.08}]}, "ground_state": {"method": "r²SCAN", "program": "dft", "energy_above_hull_meV_per_atom": 44, "magnetic_order": "none"}, "notes_on_the_results": {"notes": ["Another cut of this face gives 2.52 J/m²."]}, "run_times": {"this_property": ["The learned potential PET-OMat, first guess at the structure, which DFT may not use (10 atoms): 9 s on 4 vCPUs (Intel Xeon).", "The learned potential PET-OMat, screening and relaxations of candidate slabs, 4 runs (at most 112 atoms): from 34 s (1 face) to 3.2 min (11 faces) on 16 vCPUs (AMD EPYC), summing to 5.7 min.", "r²SCAN relaxation in a fixed cell, 5 runs (cell with vacuum): from 29 s (20 atoms, 66 k-points, 5 steps) to 56 s (50 atoms, 24 k-points, 5 steps) on 16 vCPUs (AMD EPYC), summing to 3.2 min.", "r²SCAN single point, 8 runs: from 10 s (10 atoms, 1,440 k-points) to 58 s (40 atoms, 80 k-points, cell with vacuum) on 16 vCPUs (AMD EPYC), summing to 4.2 min.", "r²SCAN single point (10 atoms, 1,458 k-points): 2.7 min on 4 vCPUs (AMD EPYC 7R43).", "Together these used 3.7 vCPU-hours.", "These runs were for 5 cuts of its faces together."]}}